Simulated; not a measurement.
{"formula": "SrIrTeO6", "space_group": "P-31c", "property": "a calculation that gave no result", "of": {"calculation": "the phonons' Boltzmann equation", "settings": {"functional": "r2SCAN", "temperature": 300, "grain": 100}}, "method": {"name": "the phonons' Boltzmann equation, for the crystal as relaxed in r²SCAN", "program": "dft"}, "notes": ["The remaining notes are on the crystal's structure and ground state.", "The magnetic orders were compared without spin–orbit coupling, which is strong on Ir, and can change which is lowest.", "r²SCAN can choose the wrong magnetic order, or give one to a crystal that really has none."], "caution": "Some of these results are doubtful; see the notes after them.", "structure": {"cell": {"a": 5.256, "c": 10.735}, "sites": [["Sr", "2b", 0, 0, 0], ["Ir", "2c", "1/3", "2/3", 0.25], ["Te", "2d", "2/3", "1/3", 0.25], ["O", "12i", 0.007, 0.3754, 0.6496]], "relaxed_in": "r²SCAN", "starting_structure": "a calculated one from the Alexandria database"}, "ground_state": {"method": "r²SCAN", "program": "dft", "energy_above_hull_meV_per_atom": 28, "magnetic_order": "antiferromagnetic", "kind_of_order_is_decided_in_this_method": false}, "notes_on_the_results": {"notes": ["The conductivity isn't settled, since the fitted force constants miss the cubic forces by 35.0%, where the limit is 25%. That is a failure of the fit, which in a magnet or a metal can come of the electrons changing their state as the atoms move.", "The remaining notes are on the crystal's structure and ground state.", "The magnetic order is undecided, since the lowest states are too close to rank with confidence.", "The gap depends on the order: in r²SCAN and on the same k-points, another state, with a net moment of 1.0 μB per formula unit, has a gap that is 0.10 eV narrower.", "A distortion to a lower symmetry strains the crystal by up to 1.5% and shifts atoms by up to 0.05 Å, which is averaged out in the structure that is given.", "Without a U, the gap in r²SCAN of a compound with moments on an open d shell can be several times too narrow."]}, "run_times": {"this_calculation": ["Drawing of randomly displaced supercells: 2 s on 4 vCPUs (Intel Xeon).", "r²SCAN single point, 82 runs (spin-polarised): from 26 s (54 atoms, 20 k-points) to 8.3 min (90 atoms, 30 k-points) on 16 vCPUs, summing to 2.5 h.", "PBEsol+U single point, 4 runs (18 atoms, spin-polarised): from 9 s (24 k-points, light settings) to 26 s (42 k-points) on 4 vCPUs, summing to 70 s.", "PBEsol+U single point (18 atoms, 192 k-points, spin-polarised): 18 s on 16 vCPUs (AMD EPYC).", "PBEsol+U search for the lowest filling of the orbitals, 2 runs (18 atoms, 12 k-points, spin-polarised, light settings): 8 to 37 s each on 4 vCPUs (AMD EPYC).", "PBEsol+U relaxation, 2 runs (18 atoms, spin-polarised): 39 s (168 k-points, 2 steps) and 54 s (75 k-points, 9 steps) on 16 vCPUs (Intel Xeon).", "PBEsol+U single point with band energies, 2 runs (18 atoms, 168 k-points, spin-polarised): 19 s (bands at 21 k-points) and 54 s (bands at 150 k-points) on 16 vCPUs (Intel Xeon).", "PBEsol+U DFPT permittivity and Born charges with their ground state (18 atoms, 168 k-points, further k-points of its own for the field's response, spin-polarised): 2.4 min on 16 vCPUs (AMD EPYC).", "phono3py, harmonic phonons, after a fit of force constants to given forces (18 atoms, 405 q-points): 67 s on 16 vCPUs (AMD EPYC).", "Together these used 42 vCPU-hours."]}}